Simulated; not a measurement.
{"formula": "PdSeO3", "space_group": "C2/m", "property": "point defect", "of": {"defect": "interstitial Li"}, "method": {"name": "HSE06 supercell at one k-point, with the atoms held where r²SCAN+rVV10 left them after a search in PBEsol, and corrected for its size", "program": "VASP 6.6.1, with our DFT code for the band gap and the permittivities, and pydefect 0.10.1 for the correction", "known_error": "This sort of defect wasn't checked systematically, but donors' levels deeper than 0.1 eV were 0.3 eV from measured ones on average, and anion vacancies' 0.5 eV."}, "notes": ["Charges from +1 to −1 were calculated, in a supercell of 50 atoms whose images lie 9.7 Å apart. There, at one mean-value k-point, away from Γ, VASP relaxed six defect structures with PBEsol, and then, with r²SCAN+rVV10, the best at each charge that the defect held. A relaxation stops, often at its first step in the second functional, once it is predicted to gain under 4 meV more in the first or 8 meV in the second, and that gain is counted. One that runs out of steps may have up to 50 meV left. The size correction (after Kumagai and Oba) uses a static permittivity of 5.1 to 7.6 by axis.", "Only its likeliest places were calculated, so a lower one may have been missed. Only the nearest neighbours are listed, so longer bonds may be left out."], "caution": "The crystal's structure or ground state is in some doubt; see the notes after the results.", "structure": {"cell": {"a": 6.582, "b": 7.082, "c": 7.017, "beta": 117.35}, "sites": [["Pd", "4e", 0.25, 0.25, 0], ["Se", "4i", 0.1691, 0, 0.3556], ["O", "4i", 0.1136, 0, 0.8655], ["O", "8j", 0.2244, 0.3083, 0.7096]], "relaxed_in": "r²SCAN+rVV10", "starting_structure": "a calculated one from the Materials Project"}, "values": {"host_band_gap_eV": 2.19, "stable_charges": [1, 0], "further_charges_may_be_stable": true, "transition_levels": [{"charges": "+1/0", "above_valence_band_eV": 1.85, "below_conduction_band_eV": 0.34}]}, "ground_state": {"method": "r²SCAN+rVV10", "program": "our DFT code", "energy_above_hull_meV_per_atom": 7, "magnetic_order": "none"}, "notes_on_the_results": {"notes": ["VASP then ran HSE06 on three of the defect's structures and on the perfect cell, with the atoms held. Those are the states that were stable in r²SCAN or might become so, and the hybrid hasn't tested any other charge. The valence-band top is the perfect cell's highest level, moved by r²SCAN's step from its k-point to the true top, and the gap of 2.2 eV is HSE06's by our DFT code.", "As the Fermi level rises through the gap, the defect's charge goes from +1 to 0. (+1/0) lies 1.85 eV above the valence-band top and 0.34 eV below the conduction-band bottom. No negative state was found to be stable in the gap (but no starting structure put a second electron into the first one's distortion).", "Counting from the valence-band top, the study from r²SCAN+rVV10's energies, in the same gap, has (+1/0) at 1.73 eV. That study's energy at a charge of 0 isn't plain r²SCAN's, whose self-interaction tends to spread a carrier. The trapped electron's energy is taken from its orbital, as calculated in the same structure without that carrier. Not all of that study's levels are settled.", "At a charge of +1, it has 3 O at 2.03 to 2.16 Å. At a charge of 0, with one unpaired electron and 68% of the atoms' spin on one Pd, it has 3 O at 2.05 to 2.17 Å.", "With self-interaction taken out, the study in r²SCAN traps an electron 0.47 eV from the conduction-band bottom, at a charge of 0. Methods can differ by half an eV or more on such a carrier, even on one structure.", "The remaining notes are on the crystal's structure and ground state.", "In our tests on compounds of Rh, Ir, Pd, Pt or Au with oxygen or a halogen, so narrow a gap in r²SCAN+rVV10 was typically 45 to 65% narrower than HSE06's, which may itself be too wide."]}, "run_times": {"this_property": ["Our DFT code, r²SCAN single point, 2 runs (10 atoms): 7 s (64 k-points) and 10 s (288 k-points) on 4 vCPUs (AMD EPYC).", "Our DFT code, r²SCAN single point with band energies (10 atoms, 144 k-points, bands at 258 k-points): 8 s on 16 vCPUs (AMD EPYC).", "Our DFT code, r²SCAN single point with band energies, 2 runs (10 atoms, 144 k-points): 7 s (bands at 22 k-points) and 11 s (bands at 4 k-points) on 4 vCPUs.", "Our DFT code, HSE06 single point with band energies (10 atoms, 128 k-points, bands at 2 k-points): 52 s on 16 vCPUs (AMD EPYC).", "Our DFT code, r²SCAN DFPT Γ-point phonons, permittivity and Born charges with their ground state (10 atoms, 288 k-points, further k-points of its own for the field's response): 3.7 min on 16 vCPUs (Intel Xeon).", "pydefect, finite-size charge corrections, 14 runs: 2 to 4 s each on 4 vCPUs, summing to 33 s.", "Its runs, timed or not, include those on the perfect crystal, and the semilocal search for the defect's structures."]}}